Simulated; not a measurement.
{"material": "amorphous La₂O₃", "defect": "Ba in place of La", "method": "These results are calculated by density functional theory, in the hybrid HSE06 unless a key names another functional. The film is modelled by 6 periodic cells, with no surface, which were chosen from 9 for a low energy and a wide gap. First the learned potential PET-MAD-S 1.6 quenched them from the melt at about 400 K/ps, with springs to keep hot anions from pairing. r²SCAN then aged each by keeping whichever of over 100 local disturbances lowered it, and r²SCAN+rVV10 relaxed it to zero stress. Plain r²SCAN then relaxed its atoms once more. Each site is a random La atom of a cell. The film only relaxes about the defect, and isn't melted or annealed with it, so an impurity that was there during growth may be bonded otherwise. Our plane-wave PAW DFT code relaxed each charge at fixed volume and spin, first in r²SCAN (500 eV) from distorted starts and from the neighbouring charges' structures, and then in HSE06 (450 eV) from the best of those, at Γ. Spin–orbit coupling and zero-point motion are left out. Charged cells have Kumagai and Oba's correction, and vertical levels that of Gake et al., both in our own code, with the film's dielectric constants from perturbation theory in r²SCAN, at Γ in one to three of its cells.", "known_error": "In our tests, mostly on vacancies, H and main-group guests in oxides and nitrides, a site's thermodynamic level in HSE06 moved by 0.05 eV in VASP at the same structures (root mean square), by 0.2 in a cell four times as large, and by 0.2 with 60% more starts, which moved a mean of six sites by 0.1. Most hardly moved, and a few by 1 eV or more. Those starts moved HSE06's vertical levels by 0.4 eV, and formation energies in both HSE06 and r²SCAN by 0.2, apart from two sites in Si₃N₄. Where we compared them, HSE06's gaps of such cells lay from about 1.5 eV under measured ones (SiO₂ and AlN) to about 1 over (Nb₂O₅), so whether a level near an edge is in a real film's gap isn't settled.", "check_against_measurements": "In HSE06, eleven vertical levels in amorphous oxides were 0.9 eV from measured absorption, photoemission and detrapping energies (root mean square), which misses our bar of 0.6, though an absorption also has the attraction that these leave out. The error in a change was 1.2 eV, against 2.1 for predicting none. HSE06's thermodynamic levels in two silicate glasses failed against redox potentials in melts: under 80% of pairs were in order, and changes were worse than predicting none. A melt compensates each charge and these cells don't, and the errors follow the defect's charge, by about 1 eV for each unit.", "definitions": "A level is the Fermi level at which two relaxed charges are equal in energy, whatever barrier lies between them. A vertical level keeps the atoms of its first charge, and has no attraction between electron and hole. Each method's edges are its own highest filled and lowest empty levels of the same cell with nothing added. They can be tail states, and they and the film's own traps can lie on the miscoordinated atoms that a fast quench leaves. U is the level at which a charge gains an electron less that at which it loses one. It is given only at sites where every carrier is on or beside the defect, and the spin on the Ba changes in both steps with no bond between anions made or broken, so its mean needn't be the difference of the mean levels. A carrier counts as spread if under about half of it lies in a sphere of 15 atoms' volume. So small a cell can't hold a shallow, hydrogen-like state. A state with no unpaired electron is spin-restricted. Each method has its own state of each charge, which is the lowest that it found, except that one with a spread carrier has to be 0.7 eV lower to count, and one with a carrier trapped elsewhere 0.5 eV. Charges that weren't tried can be lower, as the film itself can trap further carriers. A bond is any contact within 0.45 Å of the covalent radii's sum that no third atom bridges at over 80°. Formation energies have the Fermi level at the method's own valence edge, and exchange atoms with bcc Ba and double hcp La. They leave out what the glass itself gained, where undoing the defect shows a gain. If the Ba held all the change, its formal valence would be the charge plus 3. An atom's spin or share is that in its Voronoi cell.", "charges_tried": ["0", "−1"], "site": "3 of 6", "place_angstrom": [10.28, 0.56, 11.14], "bonds_of_the_La_that_was_there_in_r2scan": "O at 2.31, O at 2.37, O at 2.43, O at 2.52, O at 2.54, O at 2.58, O at 2.59 Å", "the_host_cells_atoms_by_number_of_bonds_in_r2scan": {"La": {"5": 4, "6": 26, "7": 11, "8": 1}, "O": {"3": 3, "4": 49, "5": 10, "6": 1}}, "structure_before_relaxing_made_from_the_r2scan_host": {"lattice_angstrom": [[12.016, 0.162, -0.108], [0.164, 12.496, -0.089], [-0.107, -0.09, 12.37]], "positions_angstrom": {"La1": [8.09, 1.04, 2.44], "La2": [10.42, 8.41, 5.29], "La3": [-0.1, 2.39, 2.33], "La4": [3.98, 11.62, 10.92], "La5": [6.99, 3.82, 8.95], "La6": [6.84, 1.63, 11.67], "La7": [10.46, 0.33, 5.22], "La8": [6.87, 6.96, 11.58], "La9": [8.24, 8.17, 2.29], "La10": [6.95, 2.65, 5.37], "La11": [9.88, 7.03, 9.17], "La12": [1.73, 8.96, 7.64], "La13": [0.61, 5.46, 6.5], "La14": [4.09, 5.59, 7.23], "La15": [5.44, 10.59, 2.0], "La16": [4.31, 4.54, 11.42], "La17": [10.5, 10.83, 1.85], "La18": [5.06, 8.24, 4.88], "La19": [2.74, 5.06, 3.24], "La20": [1.53, 2.1, 5.25], "La21": [1.36, 2.12, 11.33], "La22": [0.82, 9.83, 11.17], "La23": [10.09, 4.97, 3.71], "La24": [1.81, 8.53, 3.94], "La25": [10.39, 3.1, 8.25], "La26": [7.29, 0.26, 8.06], "La27": [10.23, 10.38, 8.37], "La28": [7.69, 10.49, 11.68], "La29": [0.91, -0.04, 8.38], "La30": [6.61, 9.13, 8.41], "La31": [4.17, 1.62, 1.96], "La32": [3.94, 2.12, 8.11], "La33": [3.46, 7.8, 0.71], "La34": [1.84, 11.6, 1.88], "La35": [6.62, 4.45, 1.97], "La36": [7.77, 6.21, 6.21], "La37": [7.89, 10.69, 4.97], "La38": [4.38, 11.75, 5.57], "La39": [9.56, 4.2, 12.11], "La40": [11.58, 7.22, 1.03], "La41": [1.01, 6.06, 10.17], "O42": [9.82, 9.05, 0.65], "O43": [1.26, 7.61, 11.94], "O44": [11.86, 8.51, 9.18], "O45": [8.92, 2.59, 10.29], "O46": [5.72, 7.41, 7.06], "O47": [6.34, 10.86, 6.94], "O48": [0.58, 9.56, 2.28], "O49": [10.22, 6.06, 5.81], "O50": [6.15, 2.35, 3.12], "O51": [3.91, 8.79, 2.81], "O52": [0.32, 0.38, 3.64], "O53": [2.62, 3.73, 6.58], "O54": [11.26, 2.4, 12.38], "O55": [11.62, 11.53, 9.78], "O56": [3.37, 6.47, 4.98], "O57": [8.02, 0.51, 4.67], "O58": [4.53, 4.22, 9.1], "O59": [2.13, 6.62, 8.14], "O60": [2.72, 0.95, 9.76], "O61": [5.93, 1.59, 9.54], "O62": [8.09, 8.43, 10.17], "O63": [5.25, 2.86, 0.33], "O64": [6.81, 4.64, 11.18], "O65": [5.87, 10.48, 10.16], "O66": [5.72, 10.38, 4.26], "O67": [11.59, 5.16, 8.44], "O68": [8.32, 2.35, 7.31], "O69": [7.88, 10.73, 2.4], "O70": [11.08, 4.86, 1.6], "O71": [0.34, 4.13, 4.52], "O72": [11.8, 1.82, 9.55], "O73": [8.12, 6.11, 1.14], "O74": [1.67, 6.81, 2.33], "O75": [3.26, 9.58, 5.79], "O76": [7.74, 4.77, 4.2], "O77": [6.17, 4.46, 6.73], "O78": [0.59, 7.74, 5.82], "O79": [8.89, 12.37, 12.69], "O80": [10.71, 6.13, 11.22], "O81": [5.46, 1.21, 6.56], "O82": [3.86, 12.18, 3.16], "O83": [8.54, 5.4, 8.36], "O84": [1.99, 4.29, 11.29], "O85": [2.57, 0.61, 6.73], "O86": [9.27, 11.73, 6.82], "O87": [14.35, 10.63, 9.37], "O88": [2.57, 0.74, 0.43], "O89": [5.75, -0.14, 0.42], "O90": [3.02, 10.16, 12.54], "O91": [4.43, 5.47, 1.65], "O92": [7.6, 8.12, 4.58], "O93": [12.02, 11.83, 0.25], "O94": [8.65, 11.66, 9.81], "O95": [4.6, 6.82, 11.29], "O96": [10.21, 10.54, 4.2], "O97": [9.96, 2.22, 3.42], "O98": [6.44, 8.77, 0.72], "O99": [10.35, 7.37, 3.17], "O100": [0.09, 10.6, 7.09], "O101": [2.34, 2.74, 2.95], "O102": [8.15, 2.97, 0.99], "O103": [11.69, 1.76, 6.62], "O104": [8.92, 8.48, 7.31], "Ba105": [10.28, 0.56, 11.14]}}, "gap_in_hse06_ev": 4.67, "gap_in_r2scan_ev": 3.67, "levels": [{"charges": "0/−1", "above_valence_edge_in_hse06_ev": 1.0, "below_conduction_edge_in_hse06_ev": 3.67, "above_valence_edge_in_r2scan_ev": 0.37, "notes_on_hse06": ["Here a carrier lies mainly on the film's atoms beyond the defect's first neighbours at charge 0, in a trap that the film has anyway or that the defect made."]}], "states_in_hse06": [{"charge": "0", "unpaired_electrons": 1, "carriers": "some trapped elsewhere in the film", "lowest_of_the_charges_tried_at_fermi_levels": "below 1.00 eV", "formation_energy_in_r2scan_ev": 4.55, "bonds_of_the_added_Ba": "O at 2.46, O at 2.57, O at 2.60, O at 2.69, O at 2.70, O at 2.75, O at 2.79 Å", "atoms_with_most_spin": [{"atom": "O69", "spin": 0.6, "from_the_added_atom_angstrom": 4.9, "bonds": "La at 2.64, La at 2.66, La at 2.67, La at 2.74, La at 2.99 Å"}, {"atom": "O79", "spin": 0.38, "from_the_added_atom_angstrom": 2.6, "bonds": "La at 2.44, La at 2.47, La at 2.58, Ba at 2.60, La at 2.96 Å"}], "other_minima": [{"uncorrected_energy_over_this_in_hse06_ev": 0.28, "unpaired_electrons": 1}, {"uncorrected_energy_over_this_in_hse06_ev": 0.42, "unpaired_electrons": 1}], "unpaired_electrons_tried_in_either_method": [1], "starts": {"HSE06": 5, "r²SCAN": 14}, "largest_force_ev_per_angstrom": 0.039, "relaxed_positions_of_atoms_that_moved_over_0.15_angstrom": {"La1": [8.32, 1.23, 2.5], "La3": [0.15, 2.49, 2.28], "La4": [4.06, 11.42, 10.72], "La6": [6.69, 1.54, 11.71], "La7": [10.67, 0.07, 5.34], "La15": [5.32, 10.62, 1.89], "La19": [2.81, 5.16, 3.35], "La20": [1.5, 2.19, 5.37], "La28": [7.65, 10.37, 11.59], "La30": [6.75, 9.09, 8.29], "La31": [4.1, 1.72, 2.11], "La37": [7.88, 10.83, 4.91], "O45": [8.98, 2.86, 10.2], "O48": [0.59, 9.63, 2.49], "O57": [8.24, 0.61, 4.71], "O63": [5.12, 2.74, 0.3], "O65": [5.81, 10.19, 10.05], "O66": [5.77, 10.46, 4.12], "O69": [7.9, 11.06, 2.25], "O79": [8.75, 12.16, 12.89], "O88": [2.04, 1.26, 0.97], "O89": [5.68, -0.34, 0.11], "O93": [12.04, 11.62, 0.25], "O94": [8.51, 11.49, 9.7], "O97": [10.1, 2.48, 3.21], "O100": [0.05, 10.75, 6.96], "O101": [2.57, 2.86, 3.32]}}, {"charge": "−1", "unpaired_electrons": 0, "lowest_of_the_charges_tried_at_fermi_levels": "above 1.00 eV", "formation_energy_in_r2scan_ev": 4.92, "correction_included_in_hse06_ev": 0.06, "bonds_of_the_added_Ba": "O at 2.46, O at 2.54, O at 2.58, O at 2.71, O at 2.73, O at 2.74, O at 2.91 Å", "unpaired_electrons_tried_in_either_method": [0], "starts": {"HSE06": 2, "r²SCAN": 10}, "largest_force_ev_per_angstrom": 0.006, "relaxed_positions_of_atoms_that_moved_over_0.15_angstrom": {"La1": [8.21, 1.16, 2.43], "La3": [0.13, 2.43, 2.28], "La4": [4.01, 11.41, 10.81], "La6": [6.67, 1.54, 11.74], "O45": [8.99, 2.87, 10.17], "O48": [0.52, 9.59, 2.51], "O65": [5.82, 10.23, 10.19], "O79": [8.53, 12.36, 12.65], "O88": [2.0, 1.19, 0.95], "O89": [5.44, -0.14, 0.36], "O93": [11.97, 11.62, 0.31], "O94": [8.49, 11.36, 9.61], "O97": [10.08, 2.25, 3.29], "O101": [2.56, 2.86, 3.25]}}]}